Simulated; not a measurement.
{"formula": "KErTe2", "space_group": "R-3m", "property": "electric field gradients and quadrupole couplings", "method": {"name": "r²SCAN+rVV10", "program": "our DFT code", "known_error": "In our tests on 74 crystals, 83 quadrupole couplings of various elements lay typically 10% from the measured ones, and within 25% four times in five, though small ones can be far off."}, "notes": ["The gradients are for atoms at rest. Vzz is the tensor's principal value of largest size. A coupling is the size of eQVzz/h, for the isotope's tabulated quadrupole moment Q (Stone, IAEA, INDC(NDS)-0833, 2021).", "Spin–orbit coupling is left out, which can move the gradients at and beside Te. In our tests it moved some heavy elements' by next to nothing, and Bi's in Bi₂Se₃ by over half.", "Any hyperfine field from the 4f moments of Er is left out.", "The remaining notes are on the crystal's structure and ground state.", "Er is calculated as trivalent, with its 4f electrons held in the core, so their moment and levels are left out. Its PAW file is pslibrary's, regenerated with an added f projector that was set by agreement with VASP.", "The gap in r²SCAN+rVV10 is typically 20 to 30% too narrow, by our tests.", "With spin–orbit coupling a gap in r²SCAN+rVV10 is usually too narrow, so it needn't be nearer the real one than the gap without.", "The ground state's values with spin–orbit coupling are our DFT code's without it, plus the changes that VASP finds in r²SCAN, since our DFT code can't add it with our PAW files that hold 4f electrons in the core."], "caution": "The crystal's structure or ground state is in some doubt; see the notes after the results.", "values": {"sites": {"K": {"Vzz_1e21_V_per_m2": -0.94, "asymmetry": 0.0, "Vzz_axis": "along c", "isotope": "39K", "quadrupole_coupling_size_MHz": 1.37, "highest_NQR_line_MHz": 0.685}, "Er": {"Vzz_1e21_V_per_m2": null}, "Te": {"Vzz_1e21_V_per_m2": -0.59, "asymmetry": 0.0}}}, "structure": {"cell": {"a": 4.42, "c": 24.286}, "sites": [["K", "3a", 0, 0, 0], ["Er", "3b", 0, 0, 0.5], ["Te", "6c", 0, 0, 0.2365]], "relaxed_in": "r²SCAN+rVV10", "starting_structure": "a measured one from the Crystallography Open Database"}, "ground_state": {"method": "r²SCAN+rVV10", "program": "our DFT code", "energy_above_hull_meV_per_atom": 0, "magnetic_order_without_4f_moments": "none"}, "notes_on_the_results": {"notes": ["In 10²¹ V/m², Vzz comes out as −0.13 (asymmetry 0.00) at Er. That isn't given as a value, since the 4f electrons are frozen as a round shell, which leaves out their own gradient.", "The remaining notes are on the crystal's structure and ground state.", "The ground state's band edges weren't searched for again with spin–orbit coupling, so its gap with that may be too wide."]}, "run_times": {"this_property": ["Our DFT code, r²SCAN+rVV10 single point with electric field gradients (4 atoms, 338 k-points): 10 s on 4 vCPUs (AMD EPYC)."]}}